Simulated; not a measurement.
{"formula": "BaAu6Si", "space_group": "R-3m", "property": "electric field gradients and quadrupole couplings", "method": {"name": "r²SCAN", "program": "dft", "known_error": "These runs use's own PAW data, which differ from the ground state's."}, "notes": ["The gradients are for atoms at rest. Vzz is the tensor's principal value of largest size. A coupling is the size of eQVzz/h, for the isotope's tabulated quadrupole moment Q (Stone, IAEA, INDC(NDS)-0833, 2021).", "Spin–orbit coupling is left out, which can move the gradients at and beside Au. In our tests it moved some heavy elements' by next to nothing, and Bi's in Bi₂Se₃ by over half."], "caution": "Some of these results are doubtful; see the notes after them.", "values": {"sites": {"Ba": {"Vzz_1e21_V_per_m2": -3.76, "asymmetry": 0.0, "isotope": "137Ba", "quadrupole_coupling_size_MHz": 21.5, "highest_NQR_line_MHz": 10.7}, "Au": {"Vzz_1e21_V_per_m2": -15.7, "asymmetry": 0.54, "Vzz_axis": "towards a neighbouring Si", "isotope": "197Au", "quadrupole_coupling_size_MHz": 207, "highest_NQR_line_MHz": 109}, "Si": {"Vzz_1e21_V_per_m2": 4.0, "asymmetry": 0.0}}}, "structure": {"cell": {"a": 6.695, "c": 13.725}, "sites": [["Ba", "3a", 0, 0, 0], ["Au", "18h", 0.137, 0.863, 0.234], ["Si", "3b", 0, 0, 0.5]], "relaxed_in": "r²SCAN", "starting_structure": "a calculated one from the Alexandria database"}, "ground_state": {"method": "r²SCAN", "program": "dft", "energy_above_hull_meV_per_atom": 40, "magnetic_order": "none"}, "notes_on_the_results": {"notes": ["By Löwdin's projections in the DFT code, Au's d orbitals hold 9.70 electrons, and dxy + dx²−y² − (dxz + dyz)/2 − dz² is +0.11, with z along the axis of Vzz. These counts move charge from anions to cations, so they compare only between sites with like neighbours, and to about 0.03 electron. A positive imbalance makes Vzz more positive, but uneven p orbitals, which aren't counted, often outweigh it.", "The gradient at Au is less sure than the known error says. Those of linear gold(I) were 11 to 38% too small, and those of square-planar gold(III) up to 1.9 mm/s off, most of all where the measured one is near zero.", "At Ba and Si, a coarser mesh of k-points may change the gradient by up to a quarter, or by 0.04 × 10²¹ V/m² where it is small."]}, "run_times": {"this_property": ["r²SCAN single point with electric field gradients (8 atoms, 2,160 k-points): 2.2 min on 4 vCPUs (Intel Xeon).", "r²SCAN single point with electric field gradients on a coarser k-mesh as a check (8 atoms, 11×11×11 k-mesh): 68 s on 4 vCPUs (Intel Xeon).", "r²SCAN single point (8 atoms, 676 k-points): 25 s on 4 vCPUs (AMD EPYC).", "Together these used 15 vCPU-minutes."]}}